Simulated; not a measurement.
{"property": "adsorption energy", "adsorbate": "HNMe2", "adsorbate_name": "dimethylamine", "adsorbate_formula": "C2H7N", "surface": "bare TaC(100)", "series": ["Adsorption of HNMe2 on the bare (100) faces of cubic nitrides and carbides, changing the compound"], "definition": "The energy of the slab with one adsorbate, less those of the relaxed clean slab and the free adsorbate, so that a negative one means binding. It has no zero-point, thermal or spin–orbit term.", "method": "Plane-wave PAW DFT, with a dipole correction and Gaussian smearing of 0.2 eV, extrapolated to none. r²SCAN+rVV10 relaxed the slabs at a cutoff of 570 eV with a shifted 3×3 mesh, and their energies are single points with a shifted 4×4 mesh. rev-vdW-DF2 and vdW-DF2 each relaxed the lowest structure and its references again, with no search of its own (so a looser form may be lower in it) and with the slab scaled to its own lattice, at 510 eV (570 for vdW-DF2). The free adsorbate is in a box, at Γ with 0.01 eV of smearing, relaxed from a conformer that the learned potential OrbMol chose. The DFT code's cutoffs are the middle of a smooth edge, and its single points have its search for lower electronic states. The slab's runs have no spin.", "slab": "The slab was cut from the bulk crystal, with 4 atomic layers. The lowest 2 are held at the bulk's places. Its cell has 52 Ta and 52 C, and one adsorbate on one side, which is 0.78 per nm².", "search": "The learned potential PET-MAD with D3 and another learned potential proposed poses from 240 starts and 48 further moves. DFT took a few steps in 7 trials, and went on to relax 3. The search was for the whole molecule, and didn't look for its reactions, whose products may lie much lower. Starts were put in contact, so a barrier may lie between the gas and a structure here.", "known_errors": "Against 5 measured energies of small molecules on RuO₂, IrO₂ and TiN, r²SCAN+rVV10 failed our check. It missed them by 0.47 eV on average (41% of their mean), mostly binding too strongly. The other methods' errors in the energies were 31% in rev-vdW-DF2, 17% in vdW-DF2 and 36% in RPBE. Against the RPA on its own structures, on Cu, Ru, Mo and TiN, r²SCAN+rVV10 bound molecules more strongly by 0.42 eV on average (44%, in 38 cases), and atoms and radicals by 0.45 eV (12%, in 17). rev-vdW-DF2 did so by 21% and 13%. In 70 random cases, two searches that were at least as thorough as this one differed by over 0.05 eV in five (by up to 1.2 eV, or about 50%), and in a sixth only one of them found a minimum with the molecule whole. So a lower structure is missed in a few per cent or more. In 25 cases, 1.3 to 2 times the area moved the energy by 0.02 eV on average (1%), and 0.19 at most. On ten metallic faces two more held layers moved CO's and O's energies by 0.06 eV on average (2%), and by 0.13 at most.", "adsorption_energy_eV": {"r²SCAN+rVV10": -1.42, "rev-vdW-DF2": -1.3, "vdW-DF2": -1.09}, "agreement": "The 3 functionals agree on the sign. They span 0.33 eV, or 23% of r²SCAN+rVV10's value.", "log10_of_the_desorption_rate_per_s": {"about": "Only an estimate, which takes the binding energy for the barrier. Its prefactor of 1e16 per second is assumed, and could be off by two or three powers of ten. Each 0.1 eV of error in the energy is about another, and r²SCAN+rVV10 mostly binds too strongly, so the true rate is probably higher, and may lie outside the range. A reaction may come first.", "150 °C": {"r²SCAN+rVV10": -1, "range_over_the_functionals": [-1, 3]}, "300 °C": {"r²SCAN+rVV10": 4, "range_over_the_functionals": [4, 6]}}, "in_r²SCAN+rVV10": {"geometry": {"about": "A bond here is a distance within 0.4 Å of the sum of two covalent radii, or 0.3 Å with H.", "binding": "Its N is bonded to 1 Ta of the surface.", "bonds_to_the_surface": {"adsorbate N (which had bonds to 2 C and 1 H) to surface Ta (which had 5 C among its neighbours)": {"ang": [2.39], "bond_index_ICOBI": [0.34]}}, "height_of_its_lowest_N_over_the_outermost_C_and_Ta_ang": 2.38, "its_most_changed_bonds_free_and_adsorbed_ang": {"C–N": [[1.452, 1.474], [1.452, 1.473]]}, "angles_free_and_adsorbed_deg": {"at its bonded N": [[109.4, 109.4, 112.1], [107.2, 107.4, 110.0]]}, "largest_move_in_the_slab_but_for_H_ang": {"Ta": 0.09}, "shortest_distance_to_its_periodic_images_ang": 7.66}, "parts_of_the_energy_eV": {"straining_the_slab": 0.12, "straining_the_adsorbate": 0.03, "joining_the_two_in_those_shapes": -1.57}, "rVV10's_term_within_the_whole_eV": -0.35, "bader_charges_e": {"net_on_the_adsorbate's_atoms": 0.02, "at_its_closest_bonds_before_and_after": {"adsorbate N (which had bonds to 2 C and 1 H)": [-1.03, -1.09], "surface Ta (which had 5 C among its neighbours)": [1.98, 2.08]}}, "dipole_of_the_free_adsorbate_debye": 0.97, "work_function_clean_and_covered_eV": [3.62, 2.97], "d_band_centre_of_the_clean_site_from_the_fermi_level_eV": {"Ta": 0.38}, "other_relaxed_structures": [{"binding": "Its H is near enough to the surface's Ta for a long or partial bond.", "closest_bonds": ["adsorbate H (which had bonds to 1 C) to surface Ta (which had 5 C among its neighbours), 2.39 Å"], "energy_from_the_same_zero_eV": -0.57}], "structure": {"about": "In Å, from the slab's nearest atom, with z along the outward normal.", "cell_ang": [[11.354, 0.0, 0.0], [0.0, 11.354, 0.0], [0.0, 0.0, 28.0]], "adsorbate": ["C 0.89 0.88 3.07", "N -0.14 0.09 2.38", "C -0.34 -1.19 3.08", "H 0.92 1.89 2.64", "H 0.68 0.95 4.14", "H 1.86 0.42 2.92", "H -1.01 0.61 2.44", "H -1.21 -1.70 2.67", "H -0.50 -1.03 4.15", "H 0.53 -1.83 2.93"], "nearest_atoms_of_the_slab": ["Ta 0.00 0.00 0.00", "C -2.20 -0.44 0.09", "C 2.19 0.44 0.08", "C 0.43 -2.19 0.08", "C -0.45 2.20 0.09", "Ta 1.75 2.63 -0.10", "Ta -1.76 -2.63 -0.10", "Ta -2.64 1.76 -0.09", "Ta 2.62 -1.75 -0.09", "C 1.30 4.81 0.09"]}}, "as_the_other_functionals_relaxed_it": {"rev-vdW-DF2": {"lattice_longer_by_percent": 0.2, "bond_from_its_N_to_Ta_ang": 2.4}, "vdW-DF2": {"lattice_longer_by_percent": 2.3, "bond_from_its_N_to_Ta_ang": 2.49}}, "orbital_levels_from_the_vacuum_eV": {"about": "An empty level within 1.2 eV of the vacuum is left out.", "r²SCAN+rVV10": {"free_adsorbate": {"highest_filled": -5.28}}}, "runs_below": "They are those on the slab with its adsorbate, and any that ran out of memory. The references' had like inputs, and are left out with their warnings. The first steps were stopped after six on purpose, which the DFT code can call a failure.", "run_times": ["run in the DFT code that needed more memory, 11 runs: 198 to 1,311 s each on 8 vCPUs (AMD EPYC, Intel Xeon).", "relaxations with a learned potential, and not DFT (114 atoms): 21 s on one shared H100.", "search for poses with the learned potential PET-MAD-S 1.6.0 and D3 (114 atoms): 938 s on 16 vCPUs (AMD EPYC).", "r²SCAN+rVV10 first steps from several poses in the DFT code, 2 runs (114 atoms): 1,944 to 3,132 s each on 16 vCPUs (Intel Xeon).", "r²SCAN+rVV10 relaxation, 3 runs (114 atoms): 154 to 397 s each on 16 vCPUs (AMD EPYC, Intel Xeon).", "run in the DFT code that needed more memory, 2 runs: 1,059 to 1,118 s each on 16 vCPUs (AMD EPYC, Intel Xeon).", "r²SCAN+rVV10 single point (114 atoms): 1,299 s on 32 vCPUs (Intel Xeon).", "r²SCAN+rVV10 single point, 2 runs (114 atoms): 643 to 952 s each on 16 vCPUs (Intel Xeon).", "rev-vdW-DF2 relaxation (114 atoms): 697 s on 16 vCPUs (AMD EPYC).", "rev-vdW-DF2 single point (114 atoms): 384 s on 16 vCPUs (Intel Xeon).", "vdW-DF2 relaxation (114 atoms): 1,238 s on 16 vCPUs (AMD EPYC).", "vdW-DF2 single point (114 atoms): 300 s on 16 vCPUs (AMD EPYC)."]}